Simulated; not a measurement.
{"step": "CHCHCHCCHCH* → CHCHCCHCCH* + H*", "face": "Rh(100)", "about": "Part of a network of reactions for the thermal atomic layer deposition of Rh on itself. The slab was cut from the crystal at rev-vdW-DF2's lattice (a = 3.811 Å), and is 7.6 Å thick, with its lowest 60% of atoms held. In rev-vdW-DF2 its surface energy is 14% above that of the lowest face that was tried, (111). In rev-vdW-DF2's tests of this slab with Cl, CO and an adatom, a finer k-mesh than the energies' moved an energy of adsorption by up to 0.01 eV (0.6%), a wider cell (where the site was the same) by 0.007 eV (0.4%), and more held layers by 0.02 eV (1.1%), where the percentages are of those energies' mean size.", "method": "Plane-wave PAW DFT in our DFT code. rev-vdW-DF2 made the structures and vibrations, from starts that learned potentials proposed, and r²SCAN+rVV10, optB88-vdW and RPBE are single points on those structures. optB88-vdW is close kin to rev-vdW-DF2, so their agreement shows little, and RPBE has no dispersion, so it binds large fragments too weakly. A star marks what is adsorbed. Each fragment is alone in its cell on a clean face, where a film that grows is crowded and rough. Energies are electronic, with no zero-point energy unless they say so. The slab is Rh80, with its lowest 48 atoms held, in a cell of 1.16 nm² by 25 Å, with a dipole correction. Its k-mesh is 2×2 shifted for structures and 3×3 for energies, which are extrapolated from a Gaussian smearing of 0.2 eV. Each energy had a search for lower electronic states. rev-vdW-DF2's also tested for a magnet, and the other methods have spin only where it found one. Wavenumbers are with the slab held still, so by the reduced mass the stretch of a bond to one of its atoms is too low, by up to about half where that atom is much the lighter. Reactants and products are each at their lowest found, and apart, from runs that aren't among those timed here. Atoms count as bonded within 1.22 times the sum of their covalent radii plus 0.1 Å, and hollows of different stacking aren't told apart.", "search": "The learned potential PET-MAD began 18 scans and 40 guesses with the bonds half made, and refined the lowest, which it also tried at 24 other places. Another learned potential climbed from 32 copies of the lowest tops. DFT tried 2 of the lowest paths, and a lower one may exist. Moves between sites and conformers are taken to be faster than the step. One calculator jumped between all these structures, which is the likely cause of any warning on its trajectory's energy.", "known_errors": ["Against 15 barriers of small molecules on Ru, Rh, Ir and NiAl, derived from measurements (three are those of functionals that match molecular beams, one of them RPBE), the mean absolute error was 0.41 eV (46% of the mean size) in rev-vdW-DF2, 0.50 (55%) in r²SCAN+rVV10, 0.35 (39%) in optB88-vdW and 0.16 (18%) in RPBE. On average rev-vdW-DF2 put the 7 from the gas 0.56 eV (77%) too low, the 5 splittings on the surface 0.29 eV (31%) too low and the 3 recombinations 0.28 eV (22%) too high. In rev-vdW-DF2, 29 differences between them of over 0.2 eV (0.87 on average) were 58% off, and 86% had the right sign. So rev-vdW-DF2 missed our pass mark (0.2 eV and 25%, with differences under 50% off and 85% right in sign). RPBE met it. Trends between faces are barely tested. No measured case had a halogen, a precursor or a large ligand, or was on Mo or a silicide.", "A random 162 steps were searched again on PET-MAD alone, about three times as hard and from another seed. In rev-vdW-DF2 its top was over 0.1 eV lower (about 14% of a typical barrier) in 24, and that much higher in 11. Only 10 of the lower ones were converged saddles that lead to the products, and those were at most 0.5 eV lower.", "As a test of the program alone, VASP made r²SCAN+rVV10 single points on the same structures for 1099 steps of smaller fragments without spin. Its barriers differed from our DFT code's by a mean 0.004 eV (0.6% of their mean size), and by at most 0.03."], "outcome": "The top is a saddle that was converged on DFT's forces, with a negative curvature along its mode. DFT relaxations from its two sides gave the structures before and after it. Those could stop at 0.05 eV/Å, so either may be a shelf and no true minimum.", "top_above_the_reactants_eV": {"rev-vdW-DF2": 0.58, "r²SCAN+rVV10": 0.58, "optB88-vdW": 0.7, "RPBE": 0.72, "range": "0.14 eV, 22% of their mean size (0.12 eV without RPBE)"}, "reaction_energy_eV": {"rev-vdW-DF2": -0.26, "r²SCAN+rVV10": -0.33, "optB88-vdW": -0.15, "RPBE": -0.1, "range": "0.23 eV, 110% of their mean size (0.18 eV without RPBE)", "signs": "agree"}, "rates": {"about": "By transition-state theory, at kT/h over the highest in free energy of the top and the two sides, with no tunnelling, diffusion or count of equivalent paths. Where two fragments meet, a constant is per site, and is to be multiplied by both coverages. The adsorbate's atoms vibrate harmonically on a rigid slab, with imaginary modes and those under 50 cm⁻¹ raised to that, which understates the entropy of what is loosely bound.", "°C": [200, 300, 400], "forward": {"rev-vdW-DF2_zero_point_change_to_the_top_eV": -0.18, "rev-vdW-DF2_prefactor_over_the_top_at_300_°C_per_s": "5.5e+12", "log10_rate_constant_per_s": {"rev-vdW-DF2": [8.4, 9.2, 9.8], "r²SCAN+rVV10": [8.4, 9.2, 9.8], "optB88-vdW": [7.1, 8.1, 8.9], "RPBE": [6.9, 8.0, 8.7], "range": [1.5, 1.2, 1.1], "range_without_RPBE": [1.3, 1.1, 0.9]}}, "backward": {"rev-vdW-DF2_zero_point_change_to_the_top_eV": 0.01, "rev-vdW-DF2_prefactor_over_the_top_at_300_°C_per_s": "5.0e+12", "log10_rate_constant_per_s": {"rev-vdW-DF2": [3.7, 5.3, 6.4], "r²SCAN+rVV10": [2.9, 4.6, 5.8], "optB88-vdW": [3.5, 5.1, 6.2], "RPBE": [3.9, 5.4, 6.5], "range": [1.0, 0.8, 0.7], "range_without_RPBE": [0.8, 0.7, 0.6]}}}, "in_rev-vdW-DF2": {"apart": {"CHCHCHCCHCH*": "C to 2 Rh (×3); C to 1 Rh (×3)", "CHCHCCHCCH*": "C to 2 Rh (×4); C to 1 Rh (×2)", "H*": "H to 2 Rh"}, "along_the_path": {"before": {"eV_against_the_top_on_the_structures_mesh": 0.0, "parting_C8–H9_Å": 1.25, "bonded": "C to 2 Rh (×4); C to 1 Rh (×2); H to 1 Rh"}, "top": {"eV_against_the_top_on_the_structures_mesh": 0.0, "parting_C8–H9_Å": 1.38, "bonded": "C to 2 Rh (×4); C to 1 Rh (×2); H to 1 Rh"}, "after": {"eV_against_the_top_on_the_structures_mesh": -0.75, "parting_C8–H9_Å": 2.74, "bonded": "C to 2 Rh (×4); C to 1 Rh (×2); H to 2 Rh"}}, "at_the_top": {"bonds_to_the_slab_Å": {"C1–Rh(s)": [2.06, 2.09], "C3–Rh(s)": [2.29], "C5–Rh(s)": [2.04, 2.09], "C6–Rh(s)": [2.23], "C8–Rh(s)": [2.06, 2.13], "H9–Rh(s)": [1.65], "C10–Rh(s)": [2.09, 2.13]}, "own_bonds_Å": {"C1–C3": 1.45, "C3–C5": 1.44, "C5–C6": 1.48, "C6–C8": 1.45, "C8–H9": 1.38, "C8–C10": 1.46}, "bader_charge_e": -0.74, "bader_charges_e": {"C1": -0.23, "C3": -0.07, "C5": -0.2, "C6": -0.06, "C8": -0.21, "C10": -0.22}, "work_function_eV": {"clean": 5.37, "with_it": 4.74}, "d_band_centre_of_the_bonded_atoms_when_clean_eV": -1.69, "largest_move_of_a_slab_atom_Å": 0.19, "wavenumbers_cm-1": "450i 164 256 316 325 338 385 400 445 468 487 527 581 637 649 680 754 798 853 944 981 1038 1066 1137 1152 1194 1302 1338 1794 2919 2925 2955 3003", "structure_Å": "C1 0.00 0.00 1.60; H2 -0.07 0.78 2.38; C3 -0.45 -1.32 2.02; H4 -1.13 -1.34 2.89; C5 0.05 -2.56 1.51; C6 -0.48 -3.88 1.92; H7 -1.23 -3.92 2.72; C8 0.21 -5.09 1.48; H9 1.54 -4.78 1.64; C10 0.00 -6.53 1.51; H11 -0.14 -7.05 2.48; Rh(s) -1.29 0.60 0.07; Rh(s) 1.37 0.52 0.14; Rh(s) -1.38 -2.07 0.07; Rh(s) 1.44 -2.18 0.06; Rh(s) -1.34 -4.75 0.06; Rh(s) 1.60 -4.80 -0.01; Rh(s) -1.27 -7.42 0.10; Rh(s) 1.36 -7.43 0.14"}}, "run_times": ["a search for a fragment's poses with the learned potential PET-MAD (91 atoms): 556 s on 16 vCPUs (AMD EPYC).", "a search for a step's saddles with the learned potential PET-MAD (91 atoms): 1,160 s on 16 vCPUs (Intel Xeon).", "rev-vdW-DF2 search for a saddle and its ends in our DFT code, with the learned potential PET-MAD choosing the steps (91 atoms): 710 s on 16 vCPUs (AMD EPYC).", "rev-vdW-DF2 relaxation of a slab in our DFT code (80 atoms): 67 s on 16 vCPUs (Intel Xeon).", "rev-vdW-DF2 single point on a slab in our DFT code, with a search for lower electronic states, 3 runs (80 to 91 atoms): 36 to 595 s each on 16 vCPUs (AMD EPYC, Intel Xeon).", "r²SCAN+rVV10 single point on a slab in our DFT code, with a search for lower electronic states, 2 runs (80 to 91 atoms): 157 to 452 s each on 16 vCPUs (AMD EPYC, Intel Xeon).", "optB88-vdW single point on a slab in our DFT code, with a search for lower electronic states, 2 runs (80 to 91 atoms): 88 to 129 s each on 16 vCPUs (Intel Xeon).", "RPBE single point on a slab in our DFT code, with a search for lower electronic states, 2 runs (80 to 91 atoms): 50 to 153 s each on 16 vCPUs (AMD EPYC, Intel Xeon).", "searches for saddles and their ends with a learned potential, and not DFT (91 atoms): 6 s on one shared H100.", "rev-vdW-DF2 force constants of an adsorbate by finite differences in our DFT code, 2 runs (91 atoms): 692 to 1,344 s each on 16 vCPUs (AMD EPYC, Intel Xeon)."]}